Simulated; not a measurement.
{"formula": "PbSe", "space_group": "Fm-3m", "property": "point defect", "of": {"defect": "interstitial Se"}, "method": {"name": "r²SCAN+rVV10 supercell at one k-point, searched from several starting structures in PBEsol, corrected for its size, and set against HSE06's band edges", "program": "VASP 6.6.1, with our DFT code for the band edges and the permittivity, and pydefect 0.10.1 for the correction", "known_error": "This sort of defect wasn't checked systematically, but donors' levels deeper than 0.1 eV were 0.4 eV from measured ones on average, and anion vacancies' 0.6 eV; formation energies were 0.5 eV off for Schottky and Frenkel pairs, nearly all in halides, and a like calculation of neutral oxygen vacancies was 0.8 eV off."}, "notes": ["Charges from +4 to −2 were calculated, in a supercell of 54 atoms whose images lie 13.0 Å apart. There, at one mean-value k-point, away from Γ, VASP relaxed 23 defect structures with PBEsol, and then, with r²SCAN+rVV10, the best at each charge that the defect held. A relaxation stops, often at its first step in the second functional, once it is predicted to gain under 4 meV more in the first or 8 meV in the second, and that gain is counted. One that runs out of steps may have up to 50 meV left. The size correction (after Kumagai and Oba) uses a static permittivity of over 200.", "The remaining notes are on the crystal's structure and ground state.", "Without spin–orbit coupling, the gap in r²SCAN+rVV10 of a compound of Pb, Bi or Po can be far wider than the real one, as it is in PbTe and Bi₂Te₃.", "With spin–orbit coupling a gap in r²SCAN+rVV10 is usually too narrow, so it needn't be nearer the real one than the gap without."], "caution": "Some of these results are doubtful; see the notes after them.", "values": {"host_band_gap_eV": 0.72, "stable_charges": [0], "transition_levels": [], "formation_energy_with_fermi_level_at_valence_band_top_eV": {"+2": 1.73, "+1": 1.74, "0": 1.72, "-2": 3.52}, "formation_energy_with_fermi_level_in_mid_gap_eV": 1.72, "growth_for_these_energies": {"favours_the_defect": "most", "chemical_potentials_from_elements_at_0_K_eV": {"Se": 0.0}, "in_equilibrium_with": ["elemental Se"]}, "opposite_growth": {"chemical_potentials_from_elements_at_0_K_eV": {"Se": -1.34}, "in_equilibrium_with": ["elemental Pb"], "adds_to_formation_energy_eV": 1.34}}, "structure": {"cell": {"a": 6.14}, "sites": [["Pb", "4a", 0, 0, 0], ["Se", "4b", 0.5, 0.5, 0.5]], "relaxed_in": "r²SCAN+rVV10", "starting_structure": "a calculated one from the Materials Project"}, "ground_state": {"method": "r²SCAN+rVV10", "program": "our DFT code", "energy_above_hull_meV_per_atom": 0, "magnetic_order": "none"}, "notes_on_the_results": {"notes": ["Aligned by the mean electrostatic potential, HSE06's valence-band top lies 0.11 eV below r²SCAN+rVV10's, and its conduction-band bottom 0.04 eV above r²SCAN+rVV10's, whose gap is 0.57 eV with the supercell's settings. Spin–orbit coupling is left out, and may narrow that gap by up to about 1 eV. Unless it is said below, a deep level stays put while those edges move, so its depth changes by that edge's shift.", "The defect is neutral at every Fermi level, with no level in the gap. No positive state was found to be stable in the gap (though +2 misses by under 0.01 eV). No negative state was found to be stable in the gap (though the crossing (0/−2) lies only 0.18 eV inside the conduction band).", "At a charge of 0, it has 2 Se at 2.54 Å and 2 Pb at 2.77 Å.", "At a charge of +2 it or the atoms near it can rearrange, but the best such structure that was found misses being stable by 0.00 eV where it comes nearest: it has 1 Se at 2.27 Å, and one Se atom has moved 1.1 Å away from it.", "At a charge of +1, where it isn't stable, the last carriers may be the band's own, which only so small a cell holds near the defect. Only the nearest neighbours are listed, so longer bonds may be left out.", "The remaining notes are on the crystal's structure and ground state.", "The crystal's relaxation began in space group Pnma with 8 atoms in the primitive cell, and ended within 0.03 Å of the higher symmetry of space group Fm-3m.", "An estimate puts this formula's other structure higher. It rests on a stored DFT result in our DFT code's r²SCAN+rVV10."]}, "run_times": {"this_property": ["Our DFT code, r²SCAN single point, 2 runs (2 atoms): 3 s (6×6×6 k-mesh) and 4 s (9×9×9 k-mesh) on 4 vCPUs (AMD EPYC).", "Our DFT code, r²SCAN single point with band energies, 3 runs (2 atoms, 7×7×7 k-mesh): from 3 s (bands at 73 k-points) to 4 s (bands at 4 k-points) on 4 vCPUs (AMD EPYC), summing to 10 s.", "Our DFT code, HSE06 single point (2 atoms, 6×6×6 k-mesh): 6 s on 16 vCPUs (AMD EPYC).", "Our DFT code, r²SCAN DFPT Γ-point phonons, permittivity and Born charges with their ground state (2 atoms, 9×9×9 k-mesh, further k-points of its own for the field's response): 20 s on 4 vCPUs (AMD EPYC).", "Our DFT code, r²SCAN DFPT Γ-point phonons with their ground state (2 atoms, 14×14×14 k-mesh): 7 s on 16 vCPUs (AMD EPYC).", "pydefect, finite-size charge corrections, 21 runs: 2 to 3 s each on 4 vCPUs (AMD EPYC), summing to 49 s.", "Its runs, timed or not, include those on the perfect crystal, and any on an element, but not those behind its hull of competing phases."]}}